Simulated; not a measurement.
{"formula": "CaSbO3", "space_group": "R3", "property": "spin–orbit splittings at the band edges", "method": {"name": "r²SCAN with spin–orbit coupling", "program": "dft", "known_error": "In our tests on 11 semiconductors with no atom heavier than tellurium, r²SCAN's split-off energies were typically 5% under the measured ones (in Carrier and Wei, arXiv:cond-mat/0403409), while its gaps are usually too narrow, and its spin splittings have had only one test against measurement (Sakano et al., arXiv:1205.3005)."}, "notes": ["The bands, and so the gap, were made self-consistent with spin–orbit coupling, with no atom moved.", "Coordinates of k are in the reciprocal axes of the conventional cell.", "The remaining notes are on the crystal's structure and ground state.", "The gap in r²SCAN is typically 20 to 30% too narrow, by our tests."], "structure": {"cell": {"a": 5.702, "c": 14.846}, "sites": [["Ca", "3a", 0, 0, 0], ["Ca", "3a", 0, 0, 0.2727], ["Sb", "3a", 0, 0, 0.4851], ["Sb", "3a", 0, 0, 0.784], ["O", "9b", 0.0703, 0.7327, 0.5519], ["O", "9b", 0.0801, 0.3774, 0.069]], "relaxed_in": "r²SCAN", "starting_structure": "a calculated one from the Open Quantum Materials Database"}, "values": {"r²SCAN_gap_without_the_coupling_eV": 2.77, "r²SCAN_gap_with_the_coupling_eV": 2.73, "valence_top_at": "near k = (0.17, 0.21, 1.46)", "conduction_bottom_at": "zone-boundary point k = (0, 0, 1.5)", "valence_spin_splitting_meV": 3, "conduction_spin_splitting_meV": 0, "conduction_spin_splitting_coefficient_α_eV_Å": 0.07}, "ground_state": {"method": "r²SCAN", "program": "dft", "energy_above_hull_meV_per_atom": 136, "magnetic_order": "none"}, "notes_on_the_results": {"notes": ["Without the coupling, neither edge is a threefold level that lies clear of the other bands, so no split-off energy is given.", "Spins at the valence edge: the band's two branches lie 3.2 meV apart. The edge is a valley away from the k-points at which time reversal makes them meet, so it has no linear coefficient.", "Spins at the conduction edge: the band's two branches lie within 1 meV of each other. Near the zone-boundary point k = (0, 0, 1.5) they part by 2αk, with a linear coefficient α of 0.07 eV Å across [0 0 1] and next to nothing along it. The spins point towards the point or away from it, in a radial pattern. Their component along any one axis makes up at most 50% of their squared length, with each direction of k weighted by its splitting squared. Rashba's pattern makes up 13% of the spins' squared length, with the same weights."]}, "run_times": {"this_property": ["r²SCAN+SOC single point with band energies (10 atoms, 4×4×4 k-mesh, with a search for the band edges over many further k-points): 13 s on 16 vCPUs (AMD EPYC)."]}}